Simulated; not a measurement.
{"formula": "La10OSe14", "space_group": "I4_1/acd", "property": "relaxed structure and ground state", "method": {"name": "PBEsol", "program": "dft", "in_general": "The crystal is relaxed with density functional theory in a plane-wave PAW code, using PBEsol, a GGA functional, with spin. DFT starts from a learned potential's guess (PET-MAD or PET-OMat) where that lies near the starting structure, and from the starting structure too where the guess goes far. A few collinear magnetic orders are tried wherever a moment survives, and the relaxation keeps the starting symmetry unless such an order lowers it. All this is at 0 K, for perfectly ordered crystals, without zero-point energy, spin–orbit coupling, a Hubbard U or long-range dispersion forces."}, "structure": {"origin_choice": 2, "cell": {"a": 15.761, "c": 20.82}, "sites": [["La", "16f", 0.1332, 0.3832, 0.125], ["La", "32g", 0.0043, 0.3794, 0.3099], ["La", "32g", 0.1305, 0.0267, 0.0473], ["O", "8a", 0, 0.25, 0.375], ["Se", "16e", 0.3566, 0, 0.25], ["Se", "32g", 0.0213, 0.1189, 0.5011], ["Se", "32g", 0.0392, 0.0711, 0.1719], ["Se", "32g", 0.1585, 0.0701, 0.9077]], "relaxed_in": "PBEsol", "starting_structure": "a measured one from the Crystallography Open Database", "before_relaxation": {"space_group": "I4_1/acd", "origin_choice": 2, "cell": {"a": 15.92, "c": 21.065}, "sites": [["La", "16f", 0.1333, 0.3833, 0.125], ["La", "32g", 0.0043, 0.3796, 0.3096], ["La", "32g", 0.13, 0.0269, 0.0472], ["O", "8a", 0, 0.25, 0.375], ["Se", "16e", 0.3552, 0, 0.25], ["Se", "32g", 0.0219, 0.1187, 0.5012], ["Se", "32g", 0.0391, 0.071, 0.1717], ["Se", "32g", 0.1578, 0.0705, 0.9073]]}}, "values": {"volume_Å3_per_atom": 25.86, "density_g_per_cm3": 6.45, "formation_energy_eV_per_atom": -2.16, "band_gap_eV": 1.44, "least_direct_gap_eV": 1.47, "magnetic_order": "none"}, "measured": ["The calculation began from the structure of COD 1508488 (Weber et al., Crystals, 2012, doi:10.3390/cryst2031136)."], "notes_on_the_results": {"notes": ["Relaxed La₁₀OSe₁₄: space group I4_1/acd, 100 atoms in the primitive cell, 25.86 Å³ per atom, 6.45 g/cm³", "Neighbours: La1 has 8 Se at 2.98 to 3.19 Å. La2 has 1 O at 2.45 Å and 7 Se at 2.92 to 3.44 Å [1 more Se at 4.00 Å]. La3 has 8 Se (7 at 2.96 to 3.07 and 1 at 3.52 Å) and 1 La at 3.84 Å. O has 4 La at 2.45 Å. Se1 has 6 La (2 at 2.99, 2 at 3.16 and 2 at 3.19 Å). Se2 has 5 La at 2.92 to 3.44 Å. Se3 has 5 La at 2.98 to 3.12 Å. Se4 has 6 La at 3.02 to 3.52 Å.", "Formation energy: −2.160 eV per atom, from double hcp La (space group P6_3/mmc), O₂ molecules and trigonal Se (space group P3_121).", "Magnetism: no moments survive from a start with parallel spins.", "Band gap (PBEsol): 1.44 eV, indirect, from Γ to a point near k = (0, 0, 0.33). At their nearest, the two edges' k-points lie 0.10 Å⁻¹ apart. The least direct gap is 1.47 eV, at Γ. Here k is in the reciprocal axes of the conventional cell."]}, "run_times": {"this_calculation": ["The learned potential PET-MAD, first guess at the structure, which DFT may not use (100 atoms): 20 s on 4 vCPUs (AMD EPYC).", "PBEsol single point, 2 runs (100 atoms): 57 s (16 k-points) and 71 s (4 k-points, spin-polarised) on 16 vCPUs (AMD EPYC).", "PBEsol relaxation (100 atoms, 4 k-points, 6 steps): 1.7 min on 16 vCPUs (Intel Xeon).", "PBEsol single point with band energies, 2 runs (100 atoms, 4 k-points): 1.9 min (bands at 14 k-points) and 3.2 min (bands at 25 k-points) on 16 vCPUs (Intel Xeon).", "Together these used 2.4 vCPU-hours."]}}